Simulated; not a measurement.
{"formula": "LiBaZr2F11", "space_group": "I4/m", "property": "band gap", "method": {"name": "HSE06, without phonons or spin–orbit coupling, but for the values that name the coupling", "program": "dft"}, "notes": ["Coordinates of k are in the reciprocal axes of the conventional cell."], "values": {"band_gap_eV": 8.3, "gap_type": "direct", "valence_top_at": "Γ", "conduction_bottom_at": "Γ", "least_direct_gap_eV": 8.3, "band_gap_with_spin_orbit_eV": 8.3}, "structure": {"cell": {"a": 8.182, "c": 11.259}, "sites": [["Li", "4d", 0, 0.5, 0.25], ["Ba", "4e", 0, 0, 0.1943], ["Zr", "8h", 0.2145, 0.3618, 0], ["F", "4c", 0, 0.5, 0], ["F", "8h", 0.118, 0.8116, 0], ["F", "16i", 0.0726, 0.2062, 0.3951], ["F", "16i", 0.1104, 0.3246, 0.1642]], "relaxed_in": "r²SCAN", "starting_structure": "a measured one from the Crystallography Open Database"}, "ground_state": {"method": "r²SCAN", "program": "dft", "energy_above_hull_meV_per_atom": 0, "band_gap_eV": 6.72, "magnetic_order": "none"}, "notes_on_the_results": {"notes": ["The valence bands are as high at the zone-boundary point k = (0.5, 0.5, 0), to within 0.01 eV.", "Spin–orbit coupling doesn't change the gap in r²SCAN on this structure, and so is taken not to change HSE06's."], "on_the_method": {"known_error": "In our tests on 19 halides to which it gave over 6 eV, HSE06 was 2 eV narrower than the measured gap on average."}}, "run_times": {"this_property": ["HSE06 single point with band energies (30 atoms, 16 k-points, bands at 2 k-points): 27 s on 16 vCPUs (AMD EPYC).", "r²SCAN+SOC single point with band energies (30 atoms, 3×3×3 k-mesh, with a search for the band edges over many further k-points): 19 s on 16 vCPUs (AMD EPYC).", "Together these used 12 vCPU-minutes.", "Of these, the runs added for a study of the band edges with spin–orbit coupling (methods run: r²SCAN+SOC) used 5.1 vCPU-minutes.", "A calculation may also rest on runs that weren't added for it."]}}